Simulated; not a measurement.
{"film": "amorphous In–Ga–Zn oxide (In:Ga:Zn = 1:2:1)", "defect": "one added F", "series": "Added F atoms in amorphous In–Ga–Zn oxide (In:Ga:Zn = 1:2:1), from site to site", "method": "Plane-wave PAW DFT in our DFT code, at the one k-point (¼, ¼, ¼) and at the film's own fixed lattice. r²SCAN found the structures, with the middle of a smooth cutoff at 330 eV in the searches and then at 540 eV. HSE06, DD-PBE0 and HISS are single points at those structures, at 510 eV. DD-PBE0 has 1/ε∞ = 0.287 of exact exchange, by the film's calculated ε∞, and HISS is a double range-separated hybrid. An even number of electrons was relaxed without spin, and then tested for a lower magnetic state in r²SCAN, but not in the hybrids. \"HSE06, relaxed\" is no single point, but has each structure converged again in HSE06. At each charge DFT relaxed starting structures about the site. Where a first round of those gave a form of the wanted sort, with an even number of electrons, a learned potential proposed more. The lowest form of that sort was taken, which needn't be the lowest in the cell. Where hops were searched, it then settled, step by step, into any lower minimum that it reaches with its charge kept, either over less than 0.2 eV or, if that minimum is no hop away, by a way no higher than its lowest hop. The film wasn't annealed about it. Only the ion F⁻ was searched, between the film's atoms or in the place of an O that it pushes out. The first starts lay within about 3.5 Å of the chosen O, and were followed wherever they relaxed to. A formation energy has the Fermi level at the same method's conduction edge, counts F from ½F₂ at rest, and has Kumagai and Oba's correction for a charge's images. The edges are from a 2×2×2 mesh through Γ. Electrons that spread over more than a quarter of the atoms are the band's, and give no value. Atoms' charges and spins, lengths and harmonic wavenumbers are r²SCAN's, the last with all but the defect's own atoms held. A free energy adds the ideal gases, those atoms' modes and an O₂'s spin states, less the chosen O's three modes for each O of the film that those atoms include or replace, and no other change in the film's vibrations or edges. To see whether the glass itself had relaxed, each of r²SCAN's forms was undone and relaxed, which can miss a gain. A form one hop away wasn't, and may include one. It's the end of a hop that was recorded, and others may end lower. In, Ga and Zn count as bonded to O, F or N within 2.65, 2.35 and 2.5 Å, and to Cl within 0.35 more. Two anions are bonded within 2.1 Å, or 2.3 with Cl. A metal's count of O leaves out an added O₂. Its bond to O is broken or made if it passes that length by 0.15 Å on both sides. Coordinates are in Å from the middle of the defect's anions, or from the O that has most of a lone hole, as are a form's distances to the chosen site and to other forms. The film's change leaves out any atom that is added or taken out, with its bonds.", "film's_making": "The film is modelled by 8 cubic, periodic and stoichiometric cells of 171 atoms, with no surface and no hydrogen of their own. A learned potential cooled each from a melt, at 10 K/ps from 1,900 to 700 K, at no pressure. r²SCAN relaxed the cells to zero pressure, though a cube keeps a shear stress of about 1 GPa, and aged them: it put a vacancy (neutral, and +2) or a proton at each O, or a hydride beside each metal atom, relaxed, undid that and relaxed again, and kept any form that was over 0.04 eV lower with no O–O or metal–metal bond. A wider search can still find lower ones. A sputtered or ALD film isn't made so, and its structure may differ.", "known_errors": "At 30 sites of ten such defects in three compositions, r²SCAN's search was repeated with up to twice the starts and other random shakes. Of their 55 forms, 51 kept their energy within 0.05 eV. The other four differed by 0.3 to 0.5 eV (20 to 35% of r²SCAN's mean gap), two each way, so a search can miss a lower form. In cells four times as large, relaxed again in r²SCAN at the lower cutoff and with no new search, 55 formation energies moved by 0.13 eV, and 39 levels by 0.12 (root mean squares; both about 9% of that gap). Those of charged added O, of two holes and of two trapped electrons moved by up to 0.5. At the same structures, 16 r²SCAN levels differed in VASP by 0.04 eV, and 47 formation energies by 0.08 (root mean squares; 3 and 6% of that gap).", "lab_check": "No energy or level of this defect in an amorphous film was compared with a measurement, so those and their trends with composition are unchecked. In crystals, the enthalpies of making ZnF₂ and GaF₃ from their metals' oxides and F₂, with O₂ given off, were compared with measured ones, at 298 K and with r²SCAN's harmonic modes. HSE06's were 2.5% off (0.05 eV for each F; a root mean square), within our bar of 0.2 eV, r²SCAN's and DD-PBE0's 3%, and HISS's 6%. HSE06's gap of amorphous InGaZnO₄ is 21% under measured ones, and DD-PBE0's and HISS's are 8 to 9% over.", "cell": {"atoms": "In18 Ga36 Zn18 O99", "side_Å": 12.81, "film's_density_g/cm³": 5.66}, "site": "cell 7, site 97, an O that was chosen at random, apart from its cell's others", "cell's_gap_eV": {"r²SCAN": 1.63, "HSE06": 2.77, "DD-PBE0": 3.84, "HISS": 3.74, "HSE06, relaxed": 2.82}, "calculated_static_permittivity_in_the_correction": 12.2, "charges": [{"charge": "−1", "starting_structures": "45", "it_is": "a fluoride ion", "its_anions": [{"atom": "F", "its_metals_(and_how_many_O_each_has)": "Ga at 1.97 Å (4 O), Zn at 2.11 Å (3 O), In at 2.45 Å (5 O)", "Bader_charge_e": -0.79}], "from_the_chosen_site_Å": 3.26, "film's_change": {"furthest_move": "Zn by 0.53 Å", "move_over_0.5_Å": "1 Zn", "bonds_broken": "2 Zn–O", "bonds_made": "1 Ga–O and 1 Zn–O"}, "atoms_within_3.5_Å_xyz": "F 0.00 0.00 0.00; Ga 0.61 0.82 1.68; Zn -0.91 1.64 -0.96; O 0.14 2.39 0.51; In 0.50 -1.96 -1.38; O 1.01 -1.02 2.13; O -0.67 -0.58 -2.45; O 2.38 -0.81 -0.76; O -1.99 0.13 1.97; O -1.01 -2.64 0.00; Zn -1.61 -1.80 1.75; Zn 2.25 -2.01 1.02; O 2.43 1.51 1.46; O -3.05 -0.90 -0.64; Ga 3.22 0.70 0.00; Ga -3.23 0.44 0.63; O -2.71 1.89 -0.37; O -0.20 2.25 -2.65", "its_own_atoms'_wavenumbers_cm⁻¹": [386, 328, 206], "formation_energy_eV": {"r²SCAN": -2.97, "HSE06": -2.93, "DD-PBE0": -3.43, "HISS": -3.56, "HSE06, relaxed": -2.96}, "of_which_the_images'_correction_in_r²SCAN_eV": 0.1, "to_add_for_a_free_energy_eV": {"against": "1 bar of F₂", "100 °C": 0.33, "250 °C": 0.46}}], "note_on_the_runs": "A run of rough relaxations has up to four, with the time of all and the steps of the longest.", "run_times": ["rough r²SCAN relaxations of a search, in our DFT code, 13 runs (171 to 172 atoms): 119 to 866 s each on 4 vCPUs (AMD EPYC, Intel Xeon).", "relaxations with a learned potential, and not DFT (172 atoms): 6 s on one shared H100.", "r²SCAN relaxation and single point, in our DFT code, 2 runs (171 to 172 atoms): 269 to 652 s each on 8 vCPUs (Intel Xeon).", "single points in HSE06, DD-PBE0, HISS, with the search for lower states, in our DFT code (172 atoms): 44 s on one H100.", "HSE06 relaxation and single point, in our DFT code (172 atoms): 28 s on one H100.", "r²SCAN force constants by finite differences, in our DFT code, 2 runs (171 to 172 atoms): 181 to 220 s each on 8 vCPUs (AMD EPYC).", "the molecule F₂ in each method, with its modes, in our DFT code (2 atoms): 127 s on 8 vCPUs (AMD EPYC).", "rough r²SCAN relaxations of a search, in our DFT code (171 atoms): 40 s on 8 vCPUs (AMD EPYC).", "r²SCAN relaxation and single point, in our DFT code (171 atoms): 12 s on one H200.", "single points in HSE06, DD-PBE0, HISS, with the search for lower states, in our DFT code (171 atoms): 53 s on one H200.", "HSE06 relaxation and single point, in our DFT code (171 atoms): 22 s on one H200.", "single points in r²SCAN, HSE06, DD-PBE0, HISS, with the search for lower states, in our DFT code (171 atoms): 122 s on one H200.", "single points in HSE06, with the search for lower states, in our DFT code (171 atoms): 40 s on one H200."]}